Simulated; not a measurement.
{"material": "amorphous As₂₉Ge₂₃S₂₄Se₂₄", "nominal_atomic_percent": {"As": 29.0, "Ge": 23.0, "S": 24.0, "Se": 24.0}, "how_its_cells_were_made": "A learned potential (a NEP) cooled 6 melts of about 100 atoms (starting temperature 1200 K) at 0.7 K/ps, under 0.3 GPa, and another, PET-MAD, annealed them. VASP, in r²SCAN+rVV10 without spin, then relaxed each glass's atoms and volume at 0 K. The melts were cooled under a load, which was chosen to bring six trial glasses near their measured densities. So fast a quench leaves more disorder than a real glass has, and the composition may really crystallise or unmix.", "cell": "Number 6 of 6. One cell's values scatter about the glass's.", "atoms_in_the_cell": {"As": 30, "Ge": 24, "S": 25, "Se": 25}, "structure": {"method": "A learned potential's quench, last relaxed in r²SCAN+rVV10 by our DFT code.", "cubic_cell_side_angstrom": 14.075, "positions_angstrom": {"As": [[13.54, 3.31, 8.52], [12.71, 4.08, 6.33], [12.29, 10.33, 12.35], [4.31, 0.51, 1.57], [1.78, 5.78, 5.36], [8.4, 0.52, 13.81], [4.25, 11.54, 2.32], [3.39, 7.68, 5.3], [6.86, 13.23, 8.53], [8.69, 0.81, 11.32], [10.98, 5.37, 12.92], [5.98, 10.9, 8.78], [10.1, 12.75, 14.04], [11.85, 9.12, 1.17], [0.57, 5.48, 9.03], [0.37, 3.04, 4.86], [9.82, 7.53, 13.01], [2.09, 9.72, 4.76], [12.47, 0.36, 12.62], [11.66, 11.44, 3.84], [13.57, 8.6, 13.52], [12.98, 7.13, 9.83], [8.0, 5.26, 10.3], [10.61, 8.95, 11.12], [1.52, 13.19, 7.51], [9.39, 10.64, 3.25], [11.53, 2.64, 9.85], [6.38, 0.14, 10.81], [13.58, 11.82, 6.72], [13.89, 6.25, 6.8]], "Ge": [[3.97, 5.85, 1.71], [1.22, 0.66, 5.53], [6.46, 10.68, 11.17], [3.66, 3.14, 13.42], [0.83, 4.8, 0.66], [4.42, 5.88, 7.83], [9.86, 12.81, 11.55], [6.42, 4.45, 3.71], [6.88, 6.94, 3.54], [9.3, 2.53, 2.26], [8.95, 0.82, 6.62], [13.86, 10.7, 10.49], [0.98, 12.81, 10.87], [6.91, 3.54, 7.17], [3.18, 12.64, 4.29], [5.0, 3.52, 10.21], [12.69, 2.89, 3.11], [2.89, 10.26, 11.8], [10.41, 4.73, 10.61], [11.08, 13.9, 3.82], [8.26, 9.22, 6.26], [10.13, 8.3, 3.77], [13.0, 6.53, 12.26], [8.88, 10.57, 11.76]], "S": [[5.18, 2.5, 8.24], [4.24, 4.22, 3.19], [5.27, 7.62, 2.07], [7.5, 3.8, 1.85], [5.88, 13.12, 2.09], [11.89, 13.39, 10.71], [6.54, 5.73, 7.04], [10.63, 3.66, 3.65], [6.53, 8.69, 4.92], [3.16, 12.33, 11.02], [0.84, 5.39, 12.58], [12.88, 4.49, 1.48], [6.06, 12.56, 12.32], [8.78, 10.88, 14.02], [6.84, 2.74, 5.07], [3.64, 11.06, 5.81], [4.46, 5.68, 10.03], [9.85, 2.25, 0.11], [3.07, 4.48, 6.69], [8.85, 6.96, 2.5], [1.82, 6.44, 1.87], [0.53, 13.74, 12.85], [11.02, 6.31, 9.12], [1.48, 9.18, 10.4], [8.88, 2.93, 7.93]], "Se": [[5.5, 1.76, 0.05], [1.79, 10.33, 13.95], [12.35, 7.79, 3.12], [0.83, 12.93, 3.96], [1.83, 2.66, 0.77], [3.64, 0.8, 4.92], [12.92, 11.22, 1.77], [6.96, 3.48, 11.55], [0.69, 0.47, 9.27], [3.66, 8.08, 7.64], [12.57, 0.74, 2.15], [7.82, 9.35, 8.57], [8.82, 0.37, 3.16], [10.05, 7.72, 6.07], [8.9, 11.38, 5.5], [0.5, 9.64, 6.53], [3.14, 2.44, 11.22], [11.44, 0.65, 6.01], [12.99, 2.59, 11.75], [4.92, 9.06, 12.05], [2.69, 12.42, 0.73], [12.43, 10.79, 8.61], [9.22, 13.14, 8.46], [4.5, 5.34, 13.54], [7.74, 6.95, 11.99]]}}, "density": {"method": "The volume that VASP's r²SCAN+rVV10 gave after the learned potential's quench.", "known_error": "It was about 4% under the measured density in 32 chalcogenide glasses and films.", "g_per_cm3": 4.03}, "thermal_conductivity": {"method": "Calculated by the harmonic theory of Allen and Feldman, in r²SCAN+rVV10 without spin, by our plane-wave PAW DFT code. That relaxed the cell's atoms again at its volume, to 0.003 eV/Å, and found its force constants by perturbation theory, at 300 eV and Γ. They were interpolated to 4×4×4 wavevectors. The long-ranged forces of the Born charges are left out in this cell, where the filled and empty levels at that k-point, which may be a defect's, lie within 0.5 eV, and the levels there are smeared by 0.05 eV. A mode's diffusivity sums its couplings to the others by the heat flux, and we gave that sum's delta function a Gaussian's standard deviation of 0.49 meV, which is four spacings of the lower half of the modes. The modes have Bose–Einstein statistics, and the structure is frozen at every temperature. Anharmonicity, the long free paths of sound waves, any electrons' heat and a film's interfaces are left out.", "known_error": "It usually reads low, and it failed its check on changes. For about 35 chalcogenide glasses and films at room temperature, it gave a median of about 0.75 of the measured value, and 0.6 to 1.15 for eight in ten. Most bulk selenides read about 0.7, as did Ge₂Sb₂Te₅, the best-measured film, while one laboratory's films and two Te-rich glasses mostly read high. It followed the changes among bulk Ge–Ga–Se glasses, but among like tellurides it did worse than assuming none. Other temperatures are unchecked, and many such glasses soften or crystallise below 600 K.", "at_300_k_w_per_m_k": 0.176, "along_x_y_and_z_at_300_k_w_per_m_k": [0.169, 0.173, 0.187], "by_temperature_w_per_m_k": {"100 K": 0.155, "150 K": 0.167, "200 K": 0.172, "250 K": 0.175, "300 K": 0.176, "400 K": 0.178, "500 K": 0.179, "600 K": 0.179}}, "run_times": ["r²SCAN+rVV10 relaxation, perturbation theory and Allen–Feldman sums in our DFT code (104 atoms): 840 s on 16 vCPUs (AMD EPYC)."]}